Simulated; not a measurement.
{"formula": "U2OsC2", "space_group": "I4/mmm", "property": "phonon-limited electrical resistivity", "method": {"name": "An attempt at harmonic phonons and their coupling to the electrons by linear response in r²SCAN, without spin–orbit coupling, and then at the Boltzmann equation, whose result our own script scales to the converged plasma energy", "program": "dft", "known_error": "In our tests it gave 0.35 to 1.6 times the measured resistivities of 37 compounds, and typically 0.85 times, but no crystal in those tests has f electrons among its bands. None of those had U or a heavier element."}, "notes": ["The remaining notes are on the crystal's structure and ground state.", "A partly filled 5f shell has several states in r²SCAN, and a calculation can end in one that is up to 0.1 eV per atom above the lowest, with another gap and another ranking of the magnetic orders. In our tests, r²SCAN's volumes for metals with moments on uranium ran from 4% too small to 7% too large. In our tests against measurement, r²SCAN bound uranium's carbides too weakly, by 0.05 to 0.3 eV per atom, and most where they have least carbon.", "DFT can miss strong correlation in the 5f bands of uranium, so the real states at the Fermi level may be quite different.", "r²SCAN can give a metal moments that are too large, or that the real one lacks, and can choose the wrong order."], "caution": "Some of these results are doubtful; see the notes after them.", "values": {"resistivity_300K_microohm_cm": null}, "structure": {"cell": {"a": 3.447, "c": 12.665}, "sites": [["U", "4e", 0, 0, 0.3544], ["Os", "2a", 0, 0, 0], ["C", "4e", 0, 0, 0.17]], "relaxed_in": "r²SCAN", "starting_structure": "a calculated one from the Materials Project"}, "ground_state": {"method": "r²SCAN", "program": "dft", "energy_above_hull_meV_per_atom": 0, "magnetic_order": "antiferromagnetic"}, "notes_on_the_results": {"notes": ["No value is given. The ground state has moments, which a run in PBEsol didn't keep, and this calculation is of the crystal without them.", "The run for the linear response has 3.3 times as many states at the Fermi level as the ground state's, so its coupling could be that of another state. Relaxed again, its volume is 1.7% smaller. The run's numbers follow all the same. They may be far off.", "The DFT code relaxed the crystal again in r²SCAN, where its volume is 1.7% smaller. Linear response gave its harmonic phonons and their coupling to the electrons, on a mesh that stands for a supercell 12 Å wide. The electrons' smearing of 0.4 eV, with which the phonons were calculated, can hide a weak charge-density wave. For the sums over the Fermi surface, the phonons and their coupling were interpolated onto a much denser mesh.", "By the Boltzmann equation, phonons give a perfect crystal 51.0 μΩ cm at 300 K, as the inverse of its mean conductivity. It is 41.8 in the plane of a and b, and 91.9 along c.", "Carriers, in r²SCAN: a plasma energy of 2.27 eV, 1.36 states per eV per atom at the Fermi level, and a root mean square speed of 0.15 × 10⁶ m/s. The plasma energy is a root mean square over directions. It is 2.50 in the plane of a and b, and 1.70 along c.", "Scattering: λ = 0.23, and λ_tr = 0.35 with each collision counted by how much it turns the current. Half of λ_tr comes from phonons under 12.3 meV. The lifetime, by Drude's formula, is 18.6 fs.", "In μΩ cm, the resistivity is 1207 λ_tr over the square of the plasma energy in eV, times 0.93 for how fully 300 K excites the phonons, and times 0.67 for the rest: the current favours the states that scatter least, and the bands change within kT of the Fermi level. With only the temperature and the phonons' excitation changed, as in Ziman's formula, it rises by 0.373% per K at 300 K, and falls to 9.05 μΩ cm at 77 K, where that formula errs high. Half of the resistivity at 77 K comes from phonons under 11.0 meV.", "The mean free path, weighted by the current, is 3.56 nm. A square wire 8 nm wide along a, the best of three directions at right angles, would have 56.0 μΩ cm, if its walls scatter every electron diffusely. Wires in other directions may differ: in our two tests on cubic metals, they gave up to 7% more in NiAl, and about twice as much in ReO₃.", "By Drude's formula, the resistivity is scaled from the plasma energy on the Fermi surface's mesh to the converged one. The mean free path isn't scaled, and its change with the mesh isn't given. With an eighth of the points on the mesh for the Fermi surface, the resistivity comes out 1% lower, and the wire's differs by 1%. The full mesh's density of states is within 3% of the converged one. The phonons' own mesh wasn't refined. The phonons were calculated directly at none of the wavevectors that would double the primitive cell, so an instability there could be missed.", "r²SCAN treats the f electrons of U as ordinary band electrons, which is wrong where they are nearly localised. Their repulsion, which is left out, makes them heavier and scatters the carriers, so the real resistivity may be several times higher. Spin–orbit coupling is left out, which may matter with U and Os.", "The remaining notes are on the crystal's structure and ground state.", "The ground state's moments on uranium are the spins alone, without the orbital moments that spin–orbit coupling brings. The real moments on uranium, and their order, may be quite different, and in many such metals they vanish.", "Spin–orbit coupling takes the ground state's density of states at the Fermi level from 0.41 to 0.58 per eV per atom. So large a change may come from a sharp peak, and is then unreliable."]}, "run_times": {"this_property": ["r²SCAN single point, 2 runs (5 atoms): 6 s (147 k-points) and 13 s (1,125 k-points) on 4 vCPUs (AMD EPYC).", "r²SCAN relaxation (5 atoms, 512 k-points, 7 steps): 48 s on 4 vCPUs (AMD EPYC).", "r²SCAN DFPT electron–phonon coupling with its ground state, Boltzmann resistivity and Eliashberg equations (5 atoms, 675 k-points, 25-point q-mesh, 12,800-point fine k- and q-mesh): 33 min on 60 vCPUs (Intel Xeon).", "Together these used 33 vCPU-hours."]}}